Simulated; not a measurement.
{"formula": "LaPd3Ge", "space_group": "I4mm", "property": "relaxed structure and formation energy", "method": {"name": "r²SCAN", "program": "dft", "known_error": "On alloys and other crystals with few anions or none in our tests, it missed measured formation enthalpies by 0.05 eV per atom and volumes by 1.5% on average. Its competing phases and elements may have used any of our builds. Put on one zero, their energies agreed within 0.13 meV per atom in nine of ten, but about one magnetic run in fifty ended in another state."}, "notes": ["A learned potential took the relaxation's first steps, and DFT finished it. No distortion of lower symmetry was looked for, except any that an order of spins or orbitals brings, so the crystal may be unstable against one.", "The hull is built from a list of measured and predicted phases of these elements, in the same method. Most of those were relaxed by a learned potential and then loosely by DFT, which in a few left the potential's cell as it was.", "In our tests the cohesive energies of 22 transition metals missed by 0.4 eV per atom on average, and a compound carries its elements' errors in proportion.", "The states at the Fermi level are averaged over about 0.1 eV.", "A label such as Pd1 counts that element's sites, in the structure's order.", "The formation energy is relative to double hcp La, fcc Pd (ferromagnetic in r²SCAN, unlike the real metal; the moments lower that metal by about 10 meV per Pd atom) and diamond Ge."], "values": {"formation_energy_eV_per_atom": -0.812, "energy_above_hull_meV_per_atom": 34, "cohesive_energy_eV_per_atom": 4.83, "band_gap_eV": 0.0, "states_at_fermi_level_per_eV_per_atom": 0.5, "unenhanced_sommerfeld_coefficient_mJ_per_K2_per_mol_of_atoms": 1.19, "density_g_per_cm3": 9.15, "volume_Å3_per_atom": 19.26, "magnetic_order": "none", "dimensions_of_bonding": 3, "is_polar": true, "nearest_neighbours_Å": {"Pd–Ge": 2.43, "La–Pd": 3.09}, "neighbours": {"La": "12 Pd (4 at 3.09, 4 at 3.45 and 4 at 3.49 Å) and 4 Ge at 3.30 Å", "Pd1": "1 Ge at 2.43 Å, 4 Pd at 2.76 Å and 4 La at 3.09 Å", "Pd2": "2 Ge at 2.46 Å (116° apart), 6 Pd (2 at 2.76 and 4 at 2.95 Å) and 4 La (2 at 3.45 and 2 at 3.49 Å)", "Ge": "5 Pd (1 at 2.43 and 4 at 2.46 Å) and 4 La at 3.30 Å"}, "lowest_mixture_of_other_formulas": [{"formula": "LaPd3Ge2", "space_group": "C2/m", "share_of_atoms": 0.514, "formation_energy_eV_per_atom": -0.835, "structure_is_from": "Alexandria"}, {"formula": "La4Pd12Ge", "space_group": "Im-3m", "share_of_atoms": 0.486, "formation_energy_eV_per_atom": -0.857, "structure_is_by_analogy": true}], "energy_above_that_mixture_meV_per_atom": 34}, "structure": {"cell": {"a": 4.166, "c": 11.1}, "sites": [["La", "2a", 0, 0, 0], ["Pd", "2a", 0, 0, 0.4153], ["Pd", "4b", 0, 0.5, 0.2527], ["Ge", "2a", 0, 0, 0.6343]], "relaxed_in": "r²SCAN", "before_relaxation": {"source": "a calculated one from the Alexandria database", "space_group": "I4mm", "cell": {"a": 4.175, "c": 11.246}, "sites": [["La", "2a", 0, 0, 0], ["Pd", "2a", 0, 0, 0.4167], ["Pd", "4b", 0, 0.5, 0.2537], ["Ge", "2a", 0, 0, 0.6339]]}}, "notes_on_the_results": {"notes": ["Another structure of this formula, one from Alexandria in space group Cmcm, lies 10 meV per atom below the crystal. That structure has a formation energy of −0.822 eV per atom and 19.3 Å³ per atom, and is listed with 10 atoms in its primitive cell. On its own mesh of k-points, that structure's gap is zero in r²SCAN.", "No lower state came from starting with parallel spins."]}, "run_times": {"relaxation_and_ground_state": ["The learned potential PET-MAD, first guess at the structure, which DFT may not use (5 atoms): 10 s on 4 vCPUs (AMD EPYC).", "r²SCAN single point, 5 runs (5 atoms): from 11 s (400 k-points, light settings) to 28 s (400 k-points, spin-polarised, light settings) on 4 vCPUs (Intel Xeon), summing to 99 s.", "r²SCAN relaxation (5 atoms, 400 k-points, 6 steps): 37 s on 4 vCPUs (Intel Xeon).", "r²SCAN single point with band energies (5 atoms, 512 k-points, bands at 187 k-points): 29 s on 4 vCPUs (Intel Xeon).", "Together these used 12 vCPU-minutes."]}}